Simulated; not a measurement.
{"formula": "KCeCl5", "space_group": "C2/c", "property": "electric field gradients and quadrupole couplings", "method": {"name": "r²SCAN+rVV10", "program": "dft", "known_error": "In our tests on 74 crystals, 83 quadrupole couplings of various elements lay typically 10% from the measured ones, and within 25% four times in five, though small ones can be far off."}, "notes": ["The gradients are for atoms at rest. Vzz is the tensor's principal value of largest size. A coupling is the size of eQVzz/h, for the isotope's tabulated quadrupole moment Q (Stone, IAEA, INDC(NDS)-0833, 2021). A site's number counts its element's sites in the structure's order.", "Spin–orbit coupling is left out, which can move the gradients at and beside Ce. In our tests it moved some heavy elements' by next to nothing, and Bi's in Bi₂Se₃ by over half.", "The remaining notes are on the crystal's structure and ground state.", "The gap of a halide in r²SCAN+rVV10 is typically 25 to 35% too narrow, by our tests."], "caution": "Some of these results are doubtful; see the notes after them.", "structure": {"cell": {"a": 11.513, "b": 7.424, "c": 10.921, "beta": 114.11}, "sites": [["K", "4e", 0, 0.4932, 0.25], ["Ce", "4a", 0, 0, 0], ["Cl", "4e", 0, 0.0509, 0.25], ["Cl", "8f", 0.1093, 0.3114, 1.0283], ["Cl", "8f", 0.2127, 0.16, 0.6247]], "relaxed_in": "r²SCAN+rVV10", "starting_structure": "a calculated one from the Alexandria database"}, "values": {"sites": {"K": {"Vzz_1e21_V_per_m2": -0.99, "asymmetry": 0.62, "isotope": "39K", "quadrupole_coupling_size_MHz": 1.45, "highest_NQR_line_MHz": 0.77}, "Ce": {"Vzz_1e21_V_per_m2": 17.5, "asymmetry": 0.33}, "Cl1": {"Vzz_1e21_V_per_m2": 7.05, "asymmetry": 0.51, "Vzz_axis": "along c (towards a neighbouring Ce)", "isotope": "35Cl", "quadrupole_coupling_size_MHz": 13.9, "highest_NQR_line_MHz": 7.25}, "Cl2": {"Vzz_1e21_V_per_m2": -3.52, "asymmetry": 0.98, "isotope": "35Cl", "quadrupole_coupling_size_MHz": 6.95, "highest_NQR_line_MHz": 3.99}, "Cl3": {"Vzz_1e21_V_per_m2": 3.78, "asymmetry": 0.22, "Vzz_axis": "towards a neighbouring Ce", "isotope": "35Cl", "quadrupole_coupling_size_MHz": 7.46, "highest_NQR_line_MHz": 3.76}}}, "ground_state": {"method": "r²SCAN+rVV10", "program": "dft", "energy_above_hull_meV_per_atom": 53, "magnetic_order": "none"}, "notes_on_the_results": {"notes": ["By Löwdin's projections, Cl1's p orbital along the axis of Vzz holds 1.70 electrons, and the two across it 1.86 each on average; Cl2's p orbital along the axis of Vzz holds 1.86 electrons, and the two across it 1.78 each on average; Cl3's p orbital along the axis of Vzz holds 1.72 electrons, and the two across it 1.83 each on average. These counts move charge from anions to cations, so they compare only between sites with like neighbours, and to about 0.03 electron. In our tests an imbalance of under 0.2 electron followed the gradient poorly.", "Where the asymmetry is near 1, Vzz's sign and axis say little.", "The remaining notes are on the crystal's structure and ground state.", "The crystal's relaxation moved far from the starting structure."]}, "run_times": {"this_property": ["r²SCAN+rVV10 single point with electric field gradients (14 atoms, 96 k-points): 17 s on 16 vCPUs (AMD EPYC).", "r²SCAN+rVV10 single point (14 atoms, 96 k-points): 30 s on 16 vCPUs (Intel Xeon).", "Together these used 13 vCPU-minutes."]}}